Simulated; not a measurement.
{"subject": "Segregation of C as an interstitial to the coincidence interface of tetragonal MoSi2(110) with N-terminated TiN(111)", "series": ["Guests as interstitials at the coincidence interface of tetragonal MoSi2(110) with N-terminated TiN(111), in which the guest changes", "C as an interstitial at the interfaces of MoSi2 (C11b), in which the other material or the faces that meet changes"], "method": "Plane-wave PAW r²SCAN, at a cutoff of 510 eV, with no spin–orbit coupling, zero-point energy or entropy. The periodic cell has 141 sites and one guest for every 0.71 nm² of the interface, 9.0 Å from its images. Its size is fixed, and its second interface, whose atoms are held, is 14.2 Å away across the MoSi2. The learned potential PET-MAD proposed forms at the interface from 198 starts. r²SCAN relaxed 19 of those forms, mostly the likeliest to be lowest. The perfect crystal, in a cell of 81 sites, was searched likewise. Throughout, the perfect crystal included, the guest is an added atom. It may prefer another sort of site, which isn't compared here. A guest beside a vacancy wasn't tried, and a large one may lie lower there. Nor was it tried on the sites of the TiN or inside that, where it may lie lower. Relaxations ran to 0.015 eV/Å, looser than the program's default, on 6 k-points with a Gaussian smearing of 0.25 eV. Each energy is a single point on 35 k-points, at a smearing of 0.15 eV, with a search for lower electronic states, extrapolated to no smearing. In those the program solves a few k-points and interpolates to the rest, which isn't its default, and the search's trials take a coarser mesh. The other cells' meshes are about as dense. The other methods are such single points on r²SCAN's lowest structures, scaled to their own volume of MoSi2: PBEsol (480 eV, lengths × 0.9978) and RPBE (480 eV, lengths × 1.0101). Neighbours are an element's atoms up to 1.25 times as far as its nearest. A segregation energy is a form's energy less that of the guest's lowest form in the perfect crystal, so a negative one means that the interface binds it. The perfect crystal's two low forms were also relaxed in r²SCAN in a cell of 432 sites, where that method puts the other one lower. That changes its lowest energy by -0.12 eV in r²SCAN, -0.04 eV in PBEsol and -0.03 eV in RPBE, and the segregation energies count from there. Whether the guest would dissolve or precipitate isn't tested.", "known_errors": "In our tests on 6 cases at interfaces, twice the area moved the lowest segregation energy by 0.04 eV on average (8% of the mean size, and at most 0.11 eV), and the change in the work of separation by 0.07 eV on average (8% of the mean size, and at most 0.18 eV). Harder searches on other potentials found a form over 0.05 eV lower, in the bulk or at the interface, in none of 20 random cases, and on the faces in 4 of 20. None of those tests had a compound wire or SiO2. An added guest in a conducting compound has many forms. In MoSi2 and WSi2 a defect's energy can converge slowly with the cell's size. So a weak binding's sign may differ at a lower coverage. ", "lab_check": "Too few measurements could be compared to pass or fail our segregation energies at interfaces. Against the only one, a loosely measured enthalpy at Al's interface with Al₂O₃, r²SCAN bound the guest too weakly, by 57% of the measured size.", "clean_interface": {"method": "r²SCAN", "surface_cells_of_wire_and_partner": [4, 9], "angle_between_their_shortest_lattice_vectors_deg": 0.1, "wire_strain_percent": 0, "partner_principal_strains_percent": [0.9, 0.6], "wire_thickness_A": 14.2, "partner_thickness_A": 9.4, "wire_atoms_in_a_full_layer": 12, "wire_atoms_added_at_the_interface": 6, "wires_outer_layers": [{"atoms": 6, "spacing_from_the_partners_first_layer_A": 0.97}, {"atoms": 12, "spacing_from_the_partners_first_layer_A": 3.25}], "pairs_across_the_interface": {"Mo-N": {"shortest_A": 2.11, "within_2.7_A": {"pairs_per_nm2": 8.5, "mean_A": 2.15}}, "Mo-Ti": {"shortest_A": 2.66, "within_3.77_A": {"pairs_per_nm2": 8.5, "mean_A": 2.81}}, "Si-N": {"shortest_A": 1.81, "within_2.18_A": {"pairs_per_nm2": 16.9, "mean_A": 1.86}}, "Si-Ti": {"shortest_A": 2.41, "within_3.25_A": {"pairs_per_nm2": 14.1, "mean_A": 2.8}}}, "work_of_separation_J_m2": 3.15, "parted_face": "The faces keep the interface's own arrangement or number of atoms, so they aren't both perfect.", "work_of_adhesion_against_a_perfect_face_J_m2": 2.27, "work_of_parting_one_layer_within_the_wire_J_m2": 4.23, "found_by": "learned potentials' searches over translations and the number of the wire's formula units, with the lowest forms relaxed in r²SCAN. The orientation and termination were chosen, and the interface was kept sharp."}, "doubts": ["Some of these results are doubtful; see the notes after them."], "in_the_perfect_crystal": [{"form": "interstitial", "r²SCAN": {"nearest_site_of_the_clean_cell_A": 1.62, "guest_to_neighbours_A": {"Si": [1.84, 1.84, 1.95], "Mo": [2.03, 2.19]}, "guest_Voronoi_volume_A3": 8.4, "largest_move_of_the_host_A": 0.23, "guest_Bader_charge_e": -2.57}}, {"form": "interstitial", "r²SCAN": {"nearest_site_of_the_clean_cell_A": 1.29, "guest_to_neighbours_A": {"Si": [1.7, 1.7], "Mo": [2.23, 2.23, 2.3, 2.3]}, "guest_Voronoi_volume_A3": 8.8, "largest_move_of_the_host_A": 0.42, "guest_Bader_charge_e": -2.6, "above_the_lowest_eV": 0.05}}], "at_the_interface": [{"form": "interstitial, 1.1 Å from the plane", "such_places_per_nm2": 2.82, "r²SCAN": {"nearest_site_of_the_clean_cell_A": 1.57, "guest_to_neighbours_A": {"Si": [1.83, 1.83, 1.84], "Mo": [2.45, 2.49]}, "guest_Voronoi_volume_A3": 10.9, "largest_move_of_the_host_A": 0.94, "guest_Bader_charge_e": -2.54, "segregation_energy_eV": -3.61}}, {"form": "interstitial, 1.1 Å from the plane", "such_places_per_nm2": 2.82, "r²SCAN": {"nearest_site_of_the_clean_cell_A": 1.47, "guest_to_neighbours_A": {"Si": [1.8, 1.83], "Mo": [2.17, 2.32, 2.53]}, "guest_Voronoi_volume_A3": 10.9, "largest_move_of_the_host_A": 0.43, "guest_Bader_charge_e": -2.2, "segregation_energy_eV": -3.34}}, {"form": "interstitial, 1.1 Å from the plane", "such_places_per_nm2": 2.82, "r²SCAN": {"nearest_site_of_the_clean_cell_A": 1.5, "guest_to_neighbours_A": {"Si": [1.81, 1.88, 1.92, 2.13], "Mo": [2.41, 2.46]}, "guest_Voronoi_volume_A3": 9.4, "largest_move_of_the_host_A": 0.32, "guest_Bader_charge_e": -2.62, "segregation_energy_eV": -3.08}}, {"form": "interstitial, 1.0 Å from the plane", "such_places_per_nm2": 2.82, "r²SCAN": {"nearest_site_of_the_clean_cell_A": 1.55, "guest_to_neighbours_A": {"Si": [1.86, 1.9], "Mo": [2.07, 2.34]}, "guest_Voronoi_volume_A3": 10.9, "largest_move_of_the_host_A": 0.36, "guest_Bader_charge_e": -2.01, "segregation_energy_eV": -3.01}}, {"form": "interstitial, 0.9 Å from the plane", "such_places_per_nm2": 1.41, "r²SCAN": {"nearest_site_of_the_clean_cell_A": 1.34, "guest_to_neighbours_A": {"Si": [1.87, 1.88], "Mo": [2.25, 2.26, 2.59, 2.6]}, "guest_Voronoi_volume_A3": 11.5, "largest_move_of_the_host_A": 0.53, "guest_Bader_charge_e": -2.1, "segregation_energy_eV": -2.87}}, {"form": "interstitial, 0.2 Å from the plane", "such_places_per_nm2": 2.82, "r²SCAN": {"nearest_site_of_the_clean_cell_A": 1.49, "guest_to_neighbours_A": {"N": [1.3]}, "guest_Voronoi_volume_A3": 11.8, "largest_move_of_the_host_A": 1.07, "guest_Bader_charge_e": 0.03, "segregation_energy_eV": -2.82}}, {"form": "interstitial, on the plane", "such_places_per_nm2": 1.41, "r²SCAN": {"nearest_site_of_the_clean_cell_A": 1.47, "guest_to_neighbours_A": {"N": [1.3]}, "guest_Voronoi_volume_A3": 12.0, "largest_move_of_the_host_A": 0.82, "guest_Bader_charge_e": -0.27, "segregation_energy_eV": -2.6}}, {"form": "interstitial, on the plane", "such_places_per_nm2": 2.82, "r²SCAN": {"nearest_site_of_the_clean_cell_A": 1.41, "guest_to_neighbours_A": {"N": [1.37]}, "guest_Voronoi_volume_A3": 10.8, "largest_move_of_the_host_A": 1.15, "guest_Bader_charge_e": -0.87, "segregation_energy_eV": -2.57}}, {"form": "interstitial, 1.0 Å from the plane", "such_places_per_nm2": 1.41, "r²SCAN": {"nearest_site_of_the_clean_cell_A": 1.51, "guest_to_neighbours_A": {"Si": [1.81, 1.96, 1.97, 1.97], "Mo": [2.44, 2.44], "N": [2.48]}, "guest_Voronoi_volume_A3": 9.5, "largest_move_of_the_host_A": 0.3, "guest_Bader_charge_e": -2.61, "segregation_energy_eV": -2.41}}, {"form": "interstitial, on the plane", "such_places_per_nm2": 2.82, "r²SCAN": {"nearest_site_of_the_clean_cell_A": 1.28, "guest_to_neighbours_A": {"N": [1.35]}, "guest_Voronoi_volume_A3": 11.1, "largest_move_of_the_host_A": 0.64, "guest_Bader_charge_e": -0.59, "segregation_energy_eV": -2.37}}, {"form": "interstitial, 0.7 Å from the plane", "such_places_per_nm2": 2.82, "r²SCAN": {"nearest_site_of_the_clean_cell_A": 1.81, "guest_to_neighbours_A": {"Si": [1.93, 1.94, 1.97], "Mo": [2.26, 2.31], "N": [2.45, 3.04]}, "guest_Voronoi_volume_A3": 11.0, "largest_move_of_the_host_A": 0.35, "guest_Bader_charge_e": -2.18, "segregation_energy_eV": -2.36}}, {"form": "interstitial, 0.3 Å from the plane", "such_places_per_nm2": 2.82, "r²SCAN": {"nearest_site_of_the_clean_cell_A": 1.85, "guest_to_neighbours_A": {"N": [1.56], "Si": [1.95, 1.97, 2.22]}, "guest_Voronoi_volume_A3": 8.9, "largest_move_of_the_host_A": 0.9, "guest_Bader_charge_e": -1.39, "segregation_energy_eV": -2.28}}, {"form": "interstitial, 0.3 Å from the plane", "such_places_per_nm2": 2.82, "r²SCAN": {"nearest_site_of_the_clean_cell_A": 1.59, "guest_to_neighbours_A": {"N": [1.42]}, "guest_Voronoi_volume_A3": 10.3, "largest_move_of_the_host_A": 0.81, "guest_Bader_charge_e": -0.78, "segregation_energy_eV": -2.16}}, {"form": "interstitial, 0.7 Å from the plane, towards the TiN", "such_places_per_nm2": 1.41, "r²SCAN": {"nearest_site_of_the_clean_cell_A": 1.15, "guest_to_neighbours_A": {"N": [1.32]}, "guest_Voronoi_volume_A3": 10.8, "largest_move_of_the_host_A": 0.71, "guest_Bader_charge_e": -0.46, "segregation_energy_eV": -2.02}}, {"form": "interstitial, 0.6 Å from the plane, towards the TiN", "such_places_per_nm2": 2.82, "r²SCAN": {"nearest_site_of_the_clean_cell_A": 0.87, "guest_to_neighbours_A": {"N": [1.25]}, "guest_Voronoi_volume_A3": 11.1, "largest_move_of_the_host_A": 0.46, "guest_Bader_charge_e": 0.03, "segregation_energy_eV": -2.01}}], "lowest_form": {"segregation_energy_eV": {"r²SCAN": -3.61}, "agreement": "In r²SCAN the interface binds the guest."}, "cohesion": {"method": "The cell is parted between its two materials by 13 Å of vacuum, with a dipole correction, and relaxed. The change in the work of separation is the guest's energy on the faces less that in its lowest form at the interface (Rice and Wang's measure), so a positive one strengthens it and a negative one embrittles it. This is ideal brittle parting, with no plasticity, and it matters only as far as the guest gathers there. r²SCAN relaxed 16 of the potential's forms on the faces. The two materials stay joined at the cell's second interface.", "lab_check": "This sort missed its lab check, of the sign of a guest's effect on adhesion. With the guest in the lowest form that counted on either face, r²SCAN (in some cases r²SCAN+rVV10) had the right sign in 12 of 13 cases where it lowers a measured adhesion, and in 6 of 11 where it raises one (3 of 11 before we found values on oxides' faces unsound, and stopped counting them). With the guest kept on the wire's face those were 9 of 13 and 9 of 11. Most of the measurements are loose, and a bare face can be far more reactive than a real one.", "doubts": ["Some of these results are doubtful; see the notes after them."], "with_the_guest_on_the_face_of_the_wire": {"form": "added, 0.2 Å beneath the outermost plane of the face of MoSi2, near a site of Si, whose atom it has pushed out", "r²SCAN": {"site_without_the_guest": {"neighbours": "3 Mo at a mean 2.48 Å and 7 Si at a mean 3.59 Å"}, "guest_off_that_site_A": 0.61, "guest_to_neighbours_A": {"Si": [1.82], "Mo": [2.01, 2.11, 2.18]}, "largest_move_of_the_host_but_for_the_pushed_atom_A": 0.24, "guest_Bader_charge_e": -1.73, "change_in_work_function_eV": -0.3, "segregation_energy_eV": -4.32}, "change_in_work_of_separation_eV_per_guest": {"r²SCAN": -0.71}, "at_this_coverage": {"r²SCAN": {"J_m2": -0.16, "percent_of_the_clean_work": -5.1}}, "agreement": "In r²SCAN it lowers the work of separation of the interface."}, "with_the_guest_on_the_face_of_the_other_material": {"form": "added, 0.6 Å beyond the outermost plane of the face of TiN", "r²SCAN": {"guest_to_neighbours_A": {"N": [1.24, 1.24]}, "largest_move_of_the_host_A": 1.14, "guest_Bader_charge_e": 1.56, "change_in_work_function_eV": -0.87, "segregation_energy_eV": -3.4}, "change_in_work_of_separation_eV_per_guest": {"r²SCAN": 0.21}, "at_this_coverage": {"r²SCAN": {"J_m2": 0.05, "percent_of_the_clean_work": 1.5}}, "agreement": "In r²SCAN it raises the work of this parting, which isn't the easiest."}, "notes_on_the_results": {"doubts": ["The host's moves on the faces count from a stored cell, which moves by up to 1.1 Å with no guest.", "In r²SCAN, PBEsol and RPBE, on the faces, the cell without the guest is magnetic, and the guest can change its moments.", "So its faces are metastable, and the value of a guest that disturbs them is unsure by up to about 0.3 eV."]}}, "structure": {"about": "The lowest form at the interface, relaxed in r²SCAN, in Å, from the guest outwards. The interface is normal to z.", "cell": [[9.035, 0.0, 0.0], [4.496, 7.837, 0.0], [1.022, 0.592, 23.645]], "atoms": "C 0.00 0.00 0.00; Si 1.29 -0.92 -0.92; Si -1.28 0.73 -1.09; Si 0.19 1.36 1.21; Mo 1.08 1.94 -1.02; Mo -1.07 -2.00 -1.03; Si -1.17 -2.11 1.43; N 0.09 -1.37 2.54; N -1.28 1.53 2.25; N 1.52 1.35 2.38; Si 0.01 1.26 -3.21; Si 0.02 -1.36 -3.19; Si 3.36 0.56 -0.77; Si -3.31 -0.84 -0.85; Si -1.11 3.22 -0.97; Si 1.11 -3.37 -0.91; Ti 0.21 0.42 3.66; N -2.65 -1.28 2.35; Si -2.74 2.31 1.43; Mo 2.27 -0.07 -3.14; Mo -2.28 -0.05 -3.19; Mo 3.15 2.12 1.29; Mo -3.41 1.93 -0.90; N 3.22 -1.38 2.41; Ti 1.64 -2.06 3.51; Ti -2.77 0.44 3.57; Ti -1.33 -2.10 3.83; Mo -4.38 -0.30 1.31; N -1.27 -3.75 2.33; Si 2.26 2.56 -3.17; Si -2.31 2.55 -3.17; Ti 3.23 0.50 3.41; Si -2.24 -2.67 -3.20; Si 2.28 -2.68 -3.17; Si 3.33 3.32 -0.89; Si -3.34 -3.36 -0.99; Ti 1.69 3.17 3.41; Ti -1.24 3.15 3.70; N -1.30 -0.33 4.85; N 1.73 -0.37 4.75; Mo 0.01 -3.99 -3.19; N 0.22 2.26 4.80; Si -1.16 0.58 -5.44; Si 1.15 -0.70 -5.44; Si 4.50 1.24 -3.14; N 4.92 1.53 2.36; Si -4.52 -1.38 -3.15; N 0.25 -2.99 4.83; Mo 1.12 1.89 -5.44; Ti -4.20 -2.06 3.59; Mo -1.13 -2.02 -5.44; N -2.79 2.27 4.79; Mo -5.58 -2.12 -0.92; N 3.21 2.26 4.73; Ti 0.20 -1.26 6.05; N -4.39 -3.74 2.46; Ti -1.31 1.38 6.03; Ti 1.72 1.39 5.95; N -2.81 -3.00 4.85; Si -1.14 3.21 -5.44; Si 3.36 0.58 -5.44; N -4.31 -0.33 4.77; Si -3.39 -0.71 -5.45; Si 1.12 -3.33 -5.44; Si -5.67 -2.94 1.47; Mo -3.41 1.89 -5.44; Ti 4.67 3.17 3.62; Ti -2.77 -1.21 6.06; Mo -4.51 -3.97 -3.21; Ti 3.21 -1.22 5.97; Si 3.38 3.21 -5.44; Ti 0.24 4.00 6.01; Si -3.40 -3.33 -5.44; N 0.24 0.51 7.23; N -1.28 -2.10 7.29; N 1.75 -2.08 7.24; Ti 4.75 1.39 5.96; N -2.81 0.52 7.23; Si -0.01 -1.37 -7.68; Si 0.00 1.25 -7.72; N 6.46 3.93 2.23; N 3.22 0.51 7.22; Ti 3.21 4.00 6.04; N -1.29 3.12 7.25; Mo -2.27 -0.07 -7.69; Mo 2.24 -0.06 -7.71; N 1.72 3.10 7.22; Mo -5.65 -2.02 -5.44; N -5.80 -2.97 4.83; Si 2.22 2.53 -7.71; Si -2.31 2.53 -7.69; Si -2.25 -2.66 -7.68; Si 2.26 -2.66 -7.71; Ti -1.28 -0.34 8.53; Mo -0.01 -3.98 -7.68; N -4.30 -2.09 7.22; Ti 1.73 -0.36 8.48; Ti 0.19 2.27 8.46; Si 4.50 1.24 -7.69; Ti 0.25 -2.98 8.53; Si -4.55 -1.37 -7.71; N 4.73 3.12 7.22; Ti -2.79 2.26 8.48; Ti 3.22 2.25 8.44; Ti -2.80 -2.98 8.54; Ti -4.30 -0.35 8.44; Ti 6.23 4.00 6.03; N 0.31 -1.18 9.60; N -1.27 1.38 9.50; Mo -4.53 -3.99 -7.68; N 1.74 1.40 9.65; N -2.89 -1.16 9.51; Si -1.16 0.58 -9.95; Si 1.14 -0.70 -10.01; Mo -1.13 -2.01 -9.91; Mo 1.10 1.88 -9.98; N 3.26 -1.23 9.65; N 0.24 4.02 9.49; Si -1.14 3.21 -9.90; Si -3.42 -0.69 -9.95; Si 1.11 -3.33 -9.95; Si 3.33 0.56 -10.07; Mo -3.44 1.88 -9.90; Ti -5.79 -3.00 8.46; N 3.23 3.87 9.51; N 4.74 1.39 9.60; Si -3.43 -3.35 -9.86; Si 3.38 3.18 -9.95; Si 0.89 -0.84 11.32; Si 1.01 1.81 11.32; Mo 3.26 0.53 11.13; Mo -1.27 0.60 11.53; Mo -5.68 -2.02 -9.98; Si -3.35 -0.86 11.25; Si 3.25 -2.05 11.32; Si -1.31 -2.11 11.75; N 6.24 4.02 9.50; Mo 1.07 -3.43 11.53; Si -1.25 3.15 11.68; Si 3.26 3.32 11.25; Mo -3.56 -3.42 11.54; Si 5.44 1.79 11.29"}, "notes_on_the_results": {"doubts": ["In PBEsol and RPBE, at the interface, there's no value. Another form or spin state lies over 0.05 eV below r²SCAN's lowest there, in those methods."]}, "run_times": ["relaxations with the learned potential PET-MAD, which propose the guest's sites, 4 runs (81 to 141 atoms): 197 to 731 s each on 16 vCPUs (AMD EPYC, Intel Xeon).", "r²SCAN relaxation, 38 runs (81 to 142 atoms): 51 to 2,378 s each on 8 vCPUs (AMD EPYC, Intel Xeon).", "r²SCAN single point, with a search for lower electronic states, in the DFT code, 5 runs (81 to 82 atoms): 231 to 863 s each on 8 vCPUs (AMD EPYC, Intel Xeon).", "PBEsol stresses of the perfect crystal, for its lattice, in the DFT code (3 atoms): 20 s on 16 vCPUs (AMD EPYC).", "PBEsol single point, with a search for lower electronic states, in the DFT code, 4 runs (81 to 82 atoms): 141 to 427 s each on 8 vCPUs (AMD EPYC, Intel Xeon).", "RPBE stresses of the perfect crystal, for its lattice, in the DFT code (3 atoms): 19 s on 16 vCPUs (AMD EPYC).", "RPBE single point, with a search for lower electronic states, in the DFT code, 4 runs (81 to 82 atoms): 186 to 446 s each on 8 vCPUs (AMD EPYC, Intel Xeon).", "r²SCAN single point, with a search for lower electronic states, in the DFT code (141 atoms): 1,029 s on 16 vCPUs (AMD EPYC).", "r²SCAN single point, with a search for lower electronic states, in the DFT code, 21 runs (142 to 433 atoms): 39 to 94 s each on one H100.", "PBEsol single point, with a search for lower electronic states, in the DFT code, 7 runs (142 to 433 atoms): 25 to 49 s each on one H100.", "PBEsol single point, with a search for lower electronic states, in the DFT code, 2 runs (141 atoms): 29 to 33 s each on one H200.", "RPBE single point, with a search for lower electronic states, in the DFT code, 7 runs (142 to 433 atoms): 22 to 51 s each on one H100.", "RPBE single point, with a search for lower electronic states, in the DFT code, 2 runs (141 atoms): 32 to 33 s each on one H200.", "r²SCAN relaxation (141 atoms): 34 s on one H200.", "r²SCAN relaxation, 31 runs (141 to 433 atoms): 17 to 129 s each on one H100.", "r²SCAN single point, with a search for lower electronic states, in the DFT code (141 atoms): 35 s on one H200.", "rev-vdW-DF2 stresses of the perfect crystal, for its lattice, in the DFT code (3 atoms): 36 s on 16 vCPUs (Intel Xeon).", "rev-vdW-DF2 single point, with a search for lower electronic states, in the DFT code, 2 runs (81 to 82 atoms): 119 to 213 s each on 8 vCPUs (AMD EPYC, Intel Xeon).", "rev-vdW-DF2 single point, with a search for lower electronic states, in the DFT code, 3 runs (432 to 433 atoms): 28 to 34 s each on one H100."]}